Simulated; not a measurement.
{"property": "formation energy and charge levels of a defect in a 2D semiconductor or insulator", "host": "monolayer HfS₂ (1T)", "formula": "HfS2", "defect": "Au on a site of S", "symbol": "Au_S", "series": ["Atoms on a site of S, in monolayer HfS₂, with what is put in changing", "Monolayers with Au on the site of an anion, with the host changing"], "method": "Plane-wave PAW DFT in our DFT code, on a free-standing monolayer that repeats only in its plane, with no symmetry and no vibrations. r²SCAN+rVV10 made 49 rough relaxations in a cell of 36 sites at one k-point, from different sites, remade bonds, random moves and net spins, and from the lowest neutral shapes among 120 relaxations in the learned potential PET-MAD and in another. r²SCAN+rVV10 relaxed the lowest few at each charge in the main cell of 108 sites at Γ, and HSE06, which has no dispersion here, relaxed the lowest few of those, and each charge's shape at the next. r²SCAN+rVV10 also tried HSE06's lowest. rev-vdW-DF2 relaxed only r²SCAN+rVV10's lowest, or failing that HSE06's. Each of these three functionals has its own lattice, which is held. Forces were brought under 0.025 eV/Å. The charges from −2 to +2 were tried. The screened hybrid is a single point on HSE06's structure. It is r²SCAN with a share of exact exchange that follows the sheet's calculated screening, from 10% at short range to 100% at long range. Spin–orbit coupling is only in the values that name it, which are single points with any moment along the normal. Each listed charge's lowest state in the main cell was tested by our DFT code's search for lower electronic states. A charged cell is corrected to a lone defect by our own form of the dielectric-slab correction (after Komsa and others, Phys. Rev. X 4, 031044), with r²SCAN+rVV10's static polarisabilities and the far atoms' potentials.", "lab_check_and_known_error": "This kind missed its lab check for levels, sites and ionisation energies, and passed it for the type of doping. The levels were measured by tunnelling in Mo and W dichalcogenides on substrates, while these sheets are free, and are themselves uncertain by 0.1 to 0.35 eV. With spin–orbit shifts added, HSE06's one-electron levels missed 21 measured depths by 0.30 eV on average (14% of the gap, against a mark of 10%), mostly by being shallower, and ordered 87% of clearly different pairs rightly. Its charge transition levels missed 12 by 0.29 eV (15%), the screened hybrid's by 0.27 (14%), and both ordered only 55% rightly. HSE06 had the measured type of doping in 24 of 26 cases, and the site, shape or spin in 10 of 14, some of them measured on thicker crystals, and two hosts' ionisation energies missed by 3% on average. Before doubtful measurements were set aside those were 25 of 29, 10 of 15 and, for three hosts, 6%. No formation energy was checked against a measurement. In r²SCAN+rVV10, and mostly in Mo and W dichalcogenides, a cell about twice as large moved formation energies and levels by 0.02 eV on average (under 1% of the mean energy or gap), though a shallow carrier's can move by 0.2. In that functional VASP repeated 49 formation energies to 0.02 eV on average (0.7% of their mean size), and 99 levels to under 0.01 eV (0.3% of the gap). In 59 cases from across this kind, a search with three times the starts found an HSE06 state that was over 0.1 eV lower (4% of a typical gap) at 10 of 195 charges, by up to 0.85 eV, though at none in a Mo or W dichalcogenide.", "definitions": "A defect counts as named while its guests stay near their sites and no other atom leaves its own by most of a bond. Other defects of the same atoms, such as swaps, weren't searched in full. Charge transition levels are thermodynamic, between the lowest shapes and spins found at each charge, and include the weakly screened energy of charging a sheet in vacuum. Of the band gaps, only the screened hybrid's and G₀W₀'s have that energy too, so a level just beyond another method's edge (a negative depth) can be inside a free sheet's gap. The screened hybrid's depths can be a few tenths of an eV too large, as its gap is mostly wider than G₀W₀'s and lacks spin–orbit coupling. A substrate or a dielectric would narrow the gap, and make donors and acceptors shallower. A carrier spreads over the cell if its mean weight on the outer half of the atoms is over 60% of that on all. A charge that is only such a carrier isn't counted, and a method that doesn't hold a charge has no value for its levels. A defect that is positive at mid-gap acts as a donor, and one that is negative as an acceptor, while a neutral one may still be a deep trap. There two charges are given where a level lies within 0.1 eV, and a neutral defect's spread carrier counts as given up. The screening length is 2π times the in-plane polarisability. One-electron levels are Kohn–Sham eigenvalues above that method's valence band, aligned by the far atoms with no charge correction. They're among the ten bands on either side of the last filled one, less those that spread over the cell. Without spin or spin–orbit coupling each holds two electrons. HSE06's solid reservoirs have r²SCAN+rVV10's cells, which are scaled to its own minimum unless they hold layers, chains or molecules. In a limit that is rich in one of the host's elements, the monolayer sets the other's, and no further compound is considered. A method in which the monolayer is unstable against its elements has no such limits. Heights count from the bent sheet, and nearest atoms are in Å from the defect's middle, with z along the normal. Moments are Hirshfeld's. A small v is a vacancy.", "notes": ["At the charge +2, r²SCAN+rVV10 didn't hold a further hole at the defect.", "At the charge -1, r²SCAN+rVV10 didn't hold a further electron at the defect.", "At the charge -2, r²SCAN+rVV10 didn't hold a further electron at the defect."], "host_values": {"lattice_constants_Å": {"HSE06": [3.649], "r²SCAN+rVV10": [3.633], "rev-vdW-DF2": [3.629]}, "bonds_in_HSE06_Å": {"Hf–S": [2.55]}, "band_gap_eV": {"HSE06": 2.18, "screened hybrid": 3.05, "r²SCAN+rVV10": 1.63, "rev-vdW-DF2": 1.22, "r²SCAN+rVV10 with spin–orbit coupling": 1.56, "G₀W₀ from r²SCAN, on HSE06's structure": 3.04}, "valence_band_from_the_vacuum_eV": {"HSE06": -7.06, "screened hybrid": -7.5, "r²SCAN+rVV10": -6.71, "rev-vdW-DF2": -6.52, "r²SCAN+rVV10 with spin–orbit coupling": -6.64}, "static_screening_length_in_r²SCAN+rVV10_Å": 101.8, "carriers_trapped_by_the_perfect_sheet": {"about": "In the same cells and methods, the sheet with no defect was searched for a pair of holes or of electrons that traps itself, from joined atoms and broken bonds, and in HSE06 for a single carrier, from a few distortions. A positive depth means that they are lower trapped than in the band, and a negative one that the state is metastable. No barrier to trapping was calculated, and none of this was checked against a measurement.", "states": [{"carriers": "two holes", "structure_in_HSE06": "Of the host's atoms, these have drawn together: S–S from 3.65 to 2.09 Å. Of the host's atoms, these have drawn apart: Hf–S from 2.55 to 3.66 Å (×2). The sheet bends by 0.2 Å across the cell.", "transition": "(+2/0)", "above_the_valence_band_eV": {"HSE06": -0.27, "screened hybrid": 0.06, "r²SCAN+rVV10": -0.7}}]}, "formation_energy_eV_per_formula_unit": {"HSE06": -5.32, "r²SCAN+rVV10": -5.21, "rev-vdW-DF2": -4.72}}, "formation_energy_when_neutral_eV": {"caution": "Some of these results are doubtful; see the notes after them.", "from fcc Au and α-S": {"HSE06": 3.08, "r²SCAN+rVV10": 3.07, "rev-vdW-DF2": 2.52}, "on the two limits": "They are lower bounds, since a guest's own compounds with the host's elements may form first, which can raise them by several eV.", "Hf-rich, with Au from fcc Au": {"HSE06": 0.42, "r²SCAN+rVV10": 0.47, "rev-vdW-DF2": 0.16}, "S-rich, with Au from fcc Au": {"HSE06": 3.08, "r²SCAN+rVV10": 3.07, "rev-vdW-DF2": 2.52}, "notes_on_the_results": {"caution": ["A carrier spreads over the cell, so this value depends on the cell's size. In r²SCAN+rVV10 it moves by +0.16 eV from Γ to the zone's boundary."]}}, "charge_with_the_Fermi_level_at_mid_gap": {"HSE06": "+1", "screened hybrid": "+1", "r²SCAN+rVV10": "+1", "rev-vdW-DF2": "+1"}, "charges_stable_within_the_gap": {"HSE06": [1, 0], "screened hybrid": [1, 0]}, "charge_transition_levels": [{"transition": "(+1/0)", "caution": "Some of these results are doubtful; see the notes after them.", "from_the_vacuum_eV": {"HSE06": -5.13, "screened hybrid": -5.1, "r²SCAN+rVV10": -5.3, "rev-vdW-DF2": -5.5, "r²SCAN+rVV10 with spin–orbit coupling": -5.29}, "above_the_valence_band_eV": {"HSE06": 1.93, "screened hybrid": 2.4, "r²SCAN+rVV10": 1.41, "rev-vdW-DF2": 1.02, "r²SCAN+rVV10 with spin–orbit coupling": 1.35}, "below_the_conduction_band_eV": {"HSE06": 0.25, "screened hybrid": 0.66, "r²SCAN+rVV10": 0.21, "rev-vdW-DF2": 0.21, "r²SCAN+rVV10 with spin–orbit coupling": 0.21}, "notes_on_the_results": {"caution": ["A carrier spreads over the cell, so this is a shallow, band-like level whose depth is mostly set by the cell's size, above all in the screened hybrid. In r²SCAN+rVV10 it moves by +0.06 eV from Γ to the zone's boundary."]}}], "agreement_of_the_methods": "HSE06, r²SCAN+rVV10 and rev-vdW-DF2 agree on the sign of the formation energy from the elements, and span 0.56 eV, or 18% of the largest. HSE06, screened hybrid, r²SCAN+rVV10 and rev-vdW-DF2 agree on its charge at mid-gap. From the vacuum, the 4 functionals' (+1/0) levels span 0.40 eV, or 18% of HSE06's gap.", "states": [{"charge": 1, "method": "HSE06", "net_spin_μB": 0, "structure": "One Au lies 0.22 Å outwards from a site of S, with 3 Hf at 2.85 Å. The sheet bends by 0.2 Å across the cell.", "Bader_charges_e": ["Au -0.57"], "one_electron_levels_in_the_gap_eV": {"HSE06": [], "r²SCAN+rVV10 with spin–orbit coupling": []}, "charge_correction_eV": 0.5, "nearest_atoms": ["Au 0.00 0.00 1.51", "Hf -1.93 1.12 -0.27", "Hf 1.92 1.12 -0.27", "Hf 0.00 -2.22 -0.27", "S 1.77 -3.10 1.30", "S -1.81 3.10 1.31", "S -1.78 -3.10 1.31", "S 3.58 0.02 1.31", "S 1.80 3.10 1.31", "S -3.58 0.02 1.31", "S 0.00 2.11 -1.57", "S -1.83 -1.05 -1.58", "S 1.82 -1.05 -1.58"]}, {"charge": 0, "method": "HSE06", "net_spin_μB": 1, "structure": "One Au lies 0.22 Å outwards from a site of S, with 3 Hf at 2.85 Å.", "Bader_charges_e": ["Au -0.58"], "electrons_spread_over_the_cell": 1, "one_electron_levels_in_the_gap_eV": {"HSE06": [], "r²SCAN+rVV10 with spin–orbit coupling": []}, "nearest_atoms": ["Au 0.00 0.00 1.54", "Hf -1.93 1.12 -0.23", "Hf 0.00 -2.22 -0.24", "Hf 1.93 1.12 -0.24", "S 1.78 -3.11 1.33", "S -1.78 -3.11 1.33", "S -3.59 0.02 1.33", "S -1.81 3.10 1.33", "S 3.58 0.02 1.33", "S 1.81 3.10 1.33", "S 0.00 2.11 -1.55", "S -1.83 -1.05 -1.55", "S 1.82 -1.05 -1.55"]}], "run_times": ["r²SCAN+rVV10 single point in our DFT code (36 atoms): 14 s on 4 vCPUs (AMD EPYC).", "r²SCAN+rVV10 rough relaxations of the search, up to eight in turn, in our DFT code, 12 runs (36 atoms): 48 to 2,081 s each on 4 vCPUs (AMD EPYC, Intel Xeon).", "relaxations with a learned potential, and not DFT (36 atoms): 5 s on one shared H100.", "relaxations with the learned potential PET-MAD, and not DFT (36 atoms): 47 s on 16 vCPUs (Intel Xeon).", "r²SCAN+rVV10 single point in our DFT code, 4 runs (108 atoms): 43 to 302 s each on 16 vCPUs (AMD EPYC, Intel Xeon).", "r²SCAN+rVV10 relaxation in our DFT code, 6 runs (108 atoms): 70 to 413 s each on 16 vCPUs (AMD EPYC, Intel Xeon).", "HSE06 single point in our DFT code (108 atoms): 17 s on one H200.", "HSE06 relaxation in our DFT code, 2 runs (108 atoms): 193 to 599 s each on 16 vCPUs (AMD EPYC 9755, Intel Xeon).", "HSE06 search for a lower electronic state in our DFT code, 2 runs (108 atoms): 1,530 to 1,862 s each on 16 vCPUs (Intel Xeon).", "r²SCAN+rVV10 search for a lower electronic state in our DFT code, 2 runs (108 atoms): 418 to 456 s each on 16 vCPUs (AMD EPYC 9755).", "screened hybrid single point in our DFT code (108 atoms): 38 s on one H200.", "screened hybrid single point with a search for a lower electronic state in our DFT code, 2 runs (108 atoms): 48 to 122 s each on one H100.", "rev-vdW-DF2 single point in our DFT code (108 atoms): 30 s on 16 vCPUs (AMD EPYC).", "rev-vdW-DF2 relaxation with a search for a lower electronic state in our DFT code, 2 runs (108 atoms): 175 to 431 s each on 16 vCPUs (Intel Xeon).", "r²SCAN+rVV10 spin–orbit single point in our DFT code (108 atoms): 22 s on one H100.", "r²SCAN+rVV10 spin–orbit single point with a search for a lower electronic state in our DFT code, 2 runs (108 atoms): 21 to 40 s each on one H100."]}